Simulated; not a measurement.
{"formula": "RhSbS", "space_group": "P2_13", "property": "surface energy and band edges", "of": {"face": "(2 1 0)", "termination": "2 Sb, with 2 Rh at 0.29 Å beneath it as cut"}, "method": {"name": "r²SCAN on a slab, with HSE06 for the band edges that are marked so", "program": "our DFT code", "known_error": "In our tests on ten faces, ionisation energies were on average 0.4 eV off in HSE06 and 0.8 in r²SCAN, and up to 1.1 and 1.7 too low (MgO), and seven faces' affinities 0.3 and 0.4 eV off on average, and up to 0.9 and 1.2; the surface energy is untested."}, "notes": ["The band edges given are the crystal's own.", "The surface stress is rough: in our test on one face of a metal, it went from 0.8 to 1.9 N/m with the mesh and the thickness.", "The cut breaks 7.3 Rh–S (2.47 Å), 4.9 Rh–Sb (2.59 Å) and 2.4 Sb–S (2.50 Å) bonds per nm², for the two new faces together.", "The slab is bare and stoichiometric. A learned potential (PET-OMat) chose its cut and starting positions, from which r²SCAN relaxed it, with its middle held. A reconstruction may have been missed.", "The values leave out spin–orbit coupling."], "caution": "Some of these results are doubtful; see the notes after them.", "values": {"surface_energy_J_per_m2": 1.35, "ionisation_energy_eV": 5.22, "electron_affinity_eV": 4.12, "ionisation_energy_hse06_eV": 5.49, "electron_affinity_hse06_eV": 3.98, "work_function_eV": 4.77, "gap_at_face_eV": 0.0, "tensile_surface_stress_averaged_over_directions_N_per_m": 0.7, "outer_atoms_move_out_from_slab_middle_A": {"Sb": 0.05}}, "structure": {"cell": {"a": 6.07}, "sites": [["Rh", "4a", 0.261, 0.261, 0.261], ["Sb", "4a", 0.6296, 0.6296, 0.6296], ["S", "4a", 0.8674, 0.8674, 0.8674]], "relaxed_in": "r²SCAN", "starting_structure": "a calculated one from the Materials Project", "slab": {"atoms": 72, "thickness_A": 16.3, "surface_cell": {"a": 6.07, "b": 13.57, "gamma": 90.0}}}, "ground_state": {"method": "r²SCAN", "program": "our DFT code", "energy_above_hull_meV_per_atom": 0, "magnetic_order": "none"}, "notes_on_the_results": {"notes": ["The face has states of its own at the Fermi level. Moments or a larger reconstruction could open a gap and lower the energy.", "The band edges in HSE06 rest on its gap for the crystal, of 1.50 eV. In our tests on eight semiconductors of Ru or Ir, HSE06's gaps were 0.3 eV wider than measured on average, and r²SCAN's were the nearer in six.", "HSE06 was run on a mesh that is coarse for a slab with no gap, so its band edges are less sure.", "Another cut of this face gives 1.46 J/m².", "The remaining notes are on the crystal's structure and ground state.", "Only estimates put some other structures of this formula higher, so one may still be lower. They rest partly on a stored DFT result in VASP's r²SCAN+D3, shifted by a fit to the scale of our DFT code's r²SCAN, and partly on a structure that a learned potential relaxed, and DFT didn't.", "Without spin–orbit coupling, a narrow gap in r²SCAN of a compound of Sb, Te, Hg or Tl can be too wide as well as too narrow."]}, "run_times": {"this_property": ["The learned potential PET-OMat, first guess at the structure, which DFT may not use (12 atoms): 7 s on 4 vCPUs (AMD EPYC).", "The learned potential PET-OMat, screening and relaxations of candidate slabs, 3 runs (at most 128 atoms): from 69 s (1 face) to 3.8 min (8 faces) on 16 vCPUs (AMD EPYC), summing to 6.4 min.", "Our DFT code, r²SCAN relaxation in a fixed cell, 11 runs (cell with vacuum): from 16 s (24 atoms, 9 k-points, 5 steps) to 2.2 min (72 atoms, 18 k-points, 6 steps) on 16 vCPUs (AMD EPYC), summing to 11 min.", "Our DFT code, r²SCAN single point, 12 runs (cell with vacuum): from 13 s (24 atoms, 25 k-points) to 2.2 min (72 atoms, 36 k-points) on 16 vCPUs (AMD EPYC), summing to 8.9 min.", "Our DFT code, r²SCAN single point, 7 runs: from 15 s (12 atoms, 150 k-points) to 1.8 min (12 atoms, 864 k-points) on 4 vCPUs (AMD EPYC), summing to 4.2 min.", "Our DFT code, r²SCAN single point with band energies, 5 runs (cell with vacuum): from 40 s (36 atoms, 25 k-points, bands at 16 k-points) to 3.1 min (72 atoms, 36 k-points, bands at 14 k-points) on 16 vCPUs (AMD EPYC), summing to 9.1 min.", "Our DFT code, r²SCAN single point with band energies, 2 runs (12 atoms, bands at 1 k-point): 5 s (32 k-points) and 8 s (5×5×5 k-mesh) on 4 vCPUs (AMD EPYC).", "Our DFT code, HSE06 single point with band energies, 2 runs (12 atoms, 5×5×5 k-mesh): 33 s (bands at 1 k-point) and 62 s (bands at 3 k-points) on 16 vCPUs (AMD EPYC).", "Our DFT code, HSE06 single point, 5 runs (cell with vacuum): from 50 s (24 atoms, 9 k-points) to 5.9 min (48 atoms, 8 k-points) on 16 vCPUs (AMD EPYC), summing to 14 min.", "Together these used 14 vCPU-hours.", "These runs were for 5 cuts of its faces together."]}}